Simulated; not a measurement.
{"formula": "TaSe2", "space_group": "P-3m1", "property": "phonon spectrum", "method": {"name": "harmonic phonons by finite displacements in r²SCAN+rVV10", "program": "The DFT code for the forces and phonopy 4.13 for the interpolation, with our own scripts for the force constants and sums", "known_error": "In our tests on crystals that r²SCAN makes metals without moments, the entropy at 298 K was typically 2% from the measured one and at worst 13% too low (13 crystals), the highest optical frequency at Γ, without any longitudinal shift, typically 4% and at worst 14% (14), and the zone's boundary wasn't tested."}, "notes": ["The force constants are from frozen waves at 4 distinct wavevectors, on a superlattice that is at least 6 Å across. The softest waves were calculated again with more k-points.", "The electrons are smeared by 0.15 eV, which weakens any anomaly that comes from the Fermi surface.", "The sums over the modes are given whether or not the crystal survives to each temperature, and leave out anharmonicity, thermal expansion and the electrons' part.", "The k-points can move a metal's low modes far: in our tests a denser mesh raised one by half in one metal, and made a large imaginary one real in another.", "An instability that the Fermi surface causes between the calculated wavevectors could be missed, as could a weak one to a uniform strain.", "The Debye temperature is that of a Debye spectrum with the same mean frequency, and can lie far from the usual one, which rests on the sound waves.", "The dispersion's lines are in the reciprocal axes of the conventional cell, and run from Γ up to the wave that doubles the primitive cell. A point with * is interpolated, which is least sure for the lowest branches, and can make a real mode imaginary. On a superlattice under 10 Å across, a low mode with * can be off by half or more, as one was in our test of HfVGe.", "The values leave out spin–orbit coupling."], "caution": "Some of these results are doubtful; see the notes after them.", "values": {"has_imaginary_modes": false, "highest_frequency_cm-1": 273, "optical_frequencies_at_gamma_cm-1": [153, 153, 159, 159, 228, 268], "frequencies_at_zone_boundary_cm-1": {"A": [22, 22, 39, 151, 151, 157, 157, 224, 273], "L": [85, 85, 89, 164, 170, 197, 205, 216, 231], "M": [85, 90, 91, 162, 168, 196, 204, 214, 232]}, "dispersion_cm-1": {"(ζ, 0, 0)": {"ζ = 0": [0, 0, 0, 153, 153, 159, 159, 228, 268], "ζ = 1/8*": [27, 42, 55, 152, 155, 161, 168, 228, 261], "ζ = 1/4*": [55, 73, 85, 154, 164, 169, 186, 225, 244], "ζ = 3/8*": [79, 88, 88, 161, 165, 188, 205, 215, 234], "ζ = 1/2": [85, 90, 91, 162, 168, 196, 204, 214, 232]}, "(ζ, ζ, 0)": {"ζ = 0": [0, 0, 0, 153, 153, 159, 159, 228, 268], "ζ = 1/6*": [62, 83, 87, 160, 161, 179, 188, 225, 238], "ζ = 1/4*": [83, 89, 95, 171, 175, 196, 200, 218, 221], "ζ = 1/3*": [90, 91, 91, 186, 186, 191, 202, 215, 215], "ζ = 1/2": [85, 90, 91, 162, 168, 196, 204, 214, 232]}, "(0, 0, ζ)": {"ζ = 0": [0, 0, 0, 153, 153, 159, 159, 228, 268], "ζ = 1/8*": [8, 8, 15, 153, 153, 159, 159, 228, 268], "ζ = 1/4*": [16, 16, 28, 152, 152, 158, 158, 226, 271], "ζ = 3/8*": [21, 21, 36, 151, 151, 158, 158, 225, 273], "ζ = 1/2": [22, 22, 39, 151, 151, 157, 157, 224, 273]}}, "density_of_states": {"bin_width_cm-1": 20, "percent_of_modes": [0, 1, 4, 6, 22, 0, 0, 7, 20, 12, 13, 12, 2, 1]}, "mean_frequency_cm-1": 155, "mean_frequency_by_element_cm-1": {"Ta": 113, "Se": 176}, "debye_temperature_of_the_mean_frequency_K": 298, "widest_gap_cm-1": 55, "branch_groups": [{"branches": 3, "range_cm-1": [0, 95], "kinetic_energy_percent": {"Ta": 74, "Se": 26}}, {"branches": 6, "range_cm-1": [150, 273], "kinetic_energy_percent": {"Se": 87, "Ta": 13}}], "zero_point_energy_meV_per_atom": 28.9, "vibrational_free_energy_meV_per_atom": {"50 K": 28, "100 K": 24, "200 K": 4, "298 K": -28, "600 K": -168, "1000 K": -413}, "vibrational_entropy_J_per_K_mol_atoms": {"50 K": 4.0, "100 K": 12.4, "200 K": 26.1, "298 K": 35.3, "600 K": 52.3, "1000 K": 64.9}, "isochoric_heat_capacity_J_per_K_mol_atoms": {"50 K": 7.7, "100 K": 16.5, "200 K": 22.2, "298 K": 23.7, "600 K": 24.6, "1000 K": 24.8}, "isochoric_specific_heat_at_298_K_J_per_g_K": 0.209, "mean_on_site_force_constant_N_per_m": {"Ta": 176, "Se": 155}, "rms_displacement_along_one_axis_at_298_K_Å": {"Ta": 0.081, "Se": 0.078}, "rms_displacement_along_one_axis_at_0_K_Å": {"Ta": 0.032, "Se": 0.038}, "rms_displacement_by_axis_at_298_K_Å": {"Ta": {"c": 0.088, "perpendicular to c": 0.077}, "Se": {"c": 0.084, "perpendicular to c": 0.075}}}, "measured": ["Measured: Debye temperature 206 K (calorimetric, PPMS specific heat)."], "structure": {"cell": {"a": 3.485, "c": 6.306}, "sites": [["Ta", "1a", 0, 0, 0], ["Se", "2d", "1/3", "2/3", 0.2592]], "relaxed_in": "r²SCAN+rVV10", "starting_structure": "a calculated one from the Materials Project"}, "ground_state": {"method": "r²SCAN+rVV10", "program": "dft", "energy_above_hull_meV_per_atom": 28, "magnetic_order": "none"}, "notes_on_the_results": {"notes": ["The zone's boundary is listed only where a wave doubles the cell. The softest mode there has 55% of its kinetic energy on Ta and 45% on Se, and moves the atoms mostly perpendicular to c.", "The displacements are rough, since they rest on long waves that slide layers, chains or molecules past one another.", "The remaining notes are on the crystal's structure and ground state.", "The crystal lies 28 meV per atom above another structure of this formula, a measured one (COD 2310532) in space group P6_3/mmc."]}, "run_times": {"this_property": ["r²SCAN+rVV10 single point, 19 runs: from 21 s (3 atoms, 2,592 k-points) to 2.5 min (6 atoms, 3,456 k-points) on 16 vCPUs, summing to 19 min.", "phonopy, phonon spectrum and thermal properties from given force constants (3 atoms): 2 s on 4 vCPUs (AMD EPYC).", "phonopy, phonon density of states from given force constants (3 atoms): 2 s on 4 vCPUs (AMD EPYC).", "phonopy, phonon dispersion from given force constants (3 atoms): 2 s on 4 vCPUs (AMD EPYC).", "Together these used 5.2 vCPU-hours."]}}